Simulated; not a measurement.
{"material": "amorphous Zr₅₇Al₄₃ oxide", "family": "amorphous high-κ oxides", "design": {"base": "Zr", "second": "Al", "second_percent": 43, "third": null, "third_percent": 0, "fourth": null, "fourth_percent": 0, "nitrogen": 0}, "nominal_atomic_percent": {"Al": 15.44, "O": 64.09, "Zr": 20.47}, "method": "The learned potential PET-MAD-S 1.6 cooled 6 melts of about 103 atoms (starting temperature 3500 to 4100 K) at 76 to 91 K/ps, with its pressure corrected to DFT's, to 45% of their starting temperature, and then to 300 K in a few ps. r²SCAN+rVV10 then relaxed each glass's atoms and volume at 0 K. Springs kept the hot anions from pairing. So fast a quench leaves more disorder than a real glass has, and the composition may really crystallise or unmix. VASP then calculated the cells in r²SCAN+rVV10 at one k-point, without spin. A cell counts as relaxed if no force is over 0.15 eV/Å. A learned potential proposes how the ions follow a strain or a field, and directions in which it slides are pinned. That can leave one cell's modulus a fifth too high. The moduli are Voigt's averages, an upper bound. Neighbours are counted within 1.32 times the cation's usual distance to its three nearest anions, and their means are over the cations. The mean bond length averages each kind of bond's median. The formation energy is from the elements' crystals and molecules, whose runs had their own cutoff and k-meshes, with no correction. The electrons' responses are plain r²SCAN's. The spectrum is of independent electrons on a finer mesh, with the empty bands raised by HSE06's shift. Tauc's line is fitted where α is 30,000 to 200,000 per cm, and no gap is given where it ends well below the cells' lowest transitions. The index is at 633 nm, from ε∞ in a finite field, with that spectrum's dispersion.", "check_against_measurements": {"summary": "Against measurements on dense films and bulk glasses of oxides and oxynitrides, this method's mean error, and its root-mean-square error in a change, were: density 1% low and 5% (45 cases); Young's modulus 18% low and 21% (29 cases); index 1% high and 3% (34 cases); dielectric constant κ 3% low and 37% (76 cases); Tauc gap 13% low and 23% (31 cases, and 1 with no value). Over amorphous materials of all sorts, they were 1% high and 2% for 50 bond lengths, and 1% high and 13% for 53 coordination numbers. No formation energy or thermal conductivity was compared.", "properties": {"density": {"bar": "met", "least_change_taken_as_resolved": "12%"}, "Young's modulus": {"bar": "missed, with an error in a change of 21% (23% among films), against a bar of 11% and 64% for predicting no change", "least_change_taken_as_resolved": "26%"}, "refractive index": {"bar": "missed, with an error in a change of 4.1% among films, against a bar of 3.5% and 19% for predicting no change", "least_change_taken_as_resolved": "7%"}, "dielectric constant κ": {"bar": "missed, with an error in a change of 37% (45% among films), against a bar of 15% and 90% for predicting no change", "least_change_taken_as_resolved": "57%"}, "Tauc gap": {"bar": "missed, with an error in a change of 23%, against a bar of 9% and 39% for predicting no change", "least_change_taken_as_resolved": "26%"}, "mean bond length": {"bar": "missed, with an error in a change of 2.7% among films, against a bar of 2% and 22% for predicting no change", "least_change_taken_as_resolved": "4%"}, "mean coordination number": {"bar": "missed, with an error in a change of 13% (15% among films), against a bar of 10% and 69% for predicting no change", "least_change_taken_as_resolved": "17%"}}}, "known_limit": "In the comparison with measurements, five of nine films with much La or Zr had a calculated κ of 1.6 to 1.8 times the measured one, though two of LaLuO₃ had a third too little. So a rise in κ that comes from adding either may not be real.", "density_g_per_cm3": {"mean": 4.59, "standard_error": 0.048, "cells": 6}, "youngs_modulus_gpa": {"mean": 139.028, "standard_error": 5.65, "cells": 6}, "refractive_index": {"mean": 2.006, "standard_error": 0.003, "cells": 4}, "static_dielectric_constant": {"mean": 17.565, "standard_error": 0.853, "cells": 4}, "tauc_gap_ev": {"mean": 5.366, "standard_error": 0.034, "cells": 4}, "mean_coordination": {"mean": 5.617, "standard_error": 0.045, "cells": 6}, "mean_bond_length_angstrom": {"mean": 2.011, "standard_error": 0.005, "cells": 6}, "formation_energy_ev_per_atom": {"mean": -3.472, "standard_error": 0.008, "cells": 6}, "reuss_lower_bound_on_youngs_modulus_gpa": 121.305, "neighbours": {"Al": {"O": {"number": 4.604, "median_distance_angstrom": 1.809}}, "O": {"Al": {"number": 1.116, "median_distance_angstrom": 1.809}, "Zr": {"number": 2.033, "median_distance_angstrom": 2.122}}, "Zr": {"O": {"number": 6.389, "median_distance_angstrom": 2.122}}}, "spectrum": {"note": "Near and below the gap it includes the defect states that so fast a quench leaves.", "photon_energy_ev": [4.4, 4.9, 5.4, 5.9, 6.4, 6.9, 7.4, 7.9, 8.4], "epsilon_2": [0.0, 0.0, 0.039, 0.476, 1.621, 2.953, 3.818, 4.265, 4.407]}, "notes_on_the_results": {"remarks": ["HSE06's highest filled and lowest empty levels at Γ, which may be a defect's, lie 5.17, 5.38, 5.39, 5.03 eV apart in the cells. It puts the six levels on each side of the gap 1.17 eV further apart, on average, than r²SCAN does.", "Tauc's line is fitted to the cells' mean r²SCAN spectrum of independent electrons, raised by that much, where α is 30,000 to 200,000 cm⁻¹. α first reaches 10,000 cm⁻¹ at 5.55 eV and 100,000 cm⁻¹ at 6.10 eV.", "The cells' own indices are 2.007, 2.014, 2.000, 2.002, and those cells' mean density is 4.651 g/cm³."]}, "run_times": ["melt and quench on the learned potential PET-MAD-S 1.6 (with VASP's single points, to correct its pressure), 6 runs (103 atoms): 2,852 to 9,627 s each on 4 vCPUs (AMD EPYC, Intel Xeon).", "r²SCAN+rVV10 relaxation in VASP, 6 runs (103 atoms): 255 to 843 s each on 16 vCPUs (AMD EPYC, Intel Xeon).", "r²SCAN response to a field in VASP, 4 runs (103 atoms): 920 to 2,273 s each on 16 vCPUs (AMD EPYC, Intel Xeon).", "r²SCAN+rVV10 force constants in VASP, 4 runs (103 atoms): 579 to 1,008 s each on 16 vCPUs (AMD EPYC).", "r²SCAN+rVV10 elastic constants in VASP, 6 runs (103 atoms): 752 to 1,471 s each on 16 vCPUs (AMD EPYC, Intel Xeon).", "HSE06 levels in VASP, 4 runs (103 atoms): 160 to 267 s each on 16 vCPUs (AMD EPYC, Intel Xeon).", "r²SCAN optical spectrum in VASP, 4 runs (103 atoms): 547 to 759 s each on 16 vCPUs (AMD EPYC, Intel Xeon)."]}